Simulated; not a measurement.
{"material": "amorphous Si₆₈Al₃₂ oxynitride with 32% N", "family": "silicate, aluminate and oxynitride glasses", "design": {"Al": 32, "Mg": 0, "Sr": 0, "La": 0, "Y": 0, "Sc": 0, "Ta": 0, "Ti": 0, "nitrogen": 32}, "nominal_atomic_percent": {"Si": 26.29, "Al": 12.37, "O": 41.71, "N": 19.63}, "method": "A learned potential (a NEP fitted to r²SCAN) cooled 16 melts of about 400 atoms from 3976 K at 7 K/ps in LAMMPS. Anions were kept from pairing in the melts, and any percentage of N in the name is of the anions. The densities and neighbours are the potential's, at 300 K, over the 16 that stayed amorphous. The mean coordination counts the anions around a cation, which lie within 2.4 Å of Al and 2.1 Å of Si, or 0.1 Å more for nitrogen. The neighbours are counted in the same way. The rest are means over small cells, which the potential quenched faster. r²SCAN in the DFT code relaxed the atoms without spin, in a cell whose volume the potential had set, and HSE06 was run on the result. A gap lies between a cell's highest filled and lowest empty levels at Γ, so tail and defect states count. The formation energy is from the elements' crystals and O₂ and N₂ molecules, with no correction. The quench is many orders of magnitude faster than any real melt's, and the glass has no hydrogen or pores, so a deposited film may be denser or lighter. This composition may crystallise, unmix or lose nitrogen when it is really melted.", "check_against_measurements": {"summary": "This method's density was compared with 56 measurements on bulk silicate, aluminate and oxynitride glasses, of which 23 were new after the potential's last refit. It was 4% low on average and 11% low at worst, in the only glass with Ta, and a change between two glasses was off by 3.7% (root mean square). Only one glass had Ti, and every one with nitrogen also had Mg, Sr, Sc, Y or La. The number density is the same quantity over the known mean mass, so it has the same errors. No deposited film was compared, and nor was any gap, formation energy or coordination number.", "properties": {"density": {"bar": "met", "least_change_taken_as_resolved": "8%"}, "number density": {"bar": "met", "least_change_taken_as_resolved": "8%"}}}, "density_g_per_cm3": {"mean": 2.694, "standard_error": 0.009}, "atoms_per_nm3": {"mean": 80.526, "standard_error": 0.282}, "mean_coordination": {"mean": 4.072, "standard_error": 0.008}, "formation_energy_ev_per_atom": {"mean": -2.293, "standard_error": 0.006}, "r2scan_gap_ev": {"mean": 3.892, "standard_error": 0.07}, "hse06_gap_ev": {"mean": 4.843, "standard_error": 0.071}, "each_glass_density_g_per_cm3": [2.738, 2.707, 2.704, 2.716, 2.642, 2.642, 2.691, 2.713, 2.772, 2.639, 2.676, 2.699, 2.682, 2.646, 2.716, 2.717], "neighbours": {"Al": {"O": {"number": 2.894, "distance_angstrom": 1.83}, "N": {"number": 1.321, "distance_angstrom": 1.897}}, "Si": {"O": {"number": 2.311, "distance_angstrom": 1.646}, "N": {"number": 1.693, "distance_angstrom": 1.73}}}, "small_cells": {"asked": 6, "relaxed": 6, "with_hse06": 6, "whose_relaxation_ended_early": 0, "with_crystalline_order": 0}, "run_times": ["a learned potential's quench at 7 K/ps in LAMMPS, 4 melts to a run, 4 runs (398 to 401 atoms): 5,588 to 5,755 s each on 4 vCPUs (AMD EPYC).", "a learned potential's quench of 6 small cells in LAMMPS (80 atoms): 252 s on 4 vCPUs (AMD EPYC).", "r²SCAN relaxation, 6 runs (80 to 83 atoms): 16 to 47 s each on 16 vCPUs (AMD EPYC).", "r²SCAN single point, 6 runs (80 to 83 atoms): 5 to 15 s each on 16 vCPUs (AMD EPYC, Intel Xeon).", "HSE06 single point, 6 runs (80 to 83 atoms): 12 to 42 s each on 16 vCPUs (AMD EPYC, Intel Xeon)."]}